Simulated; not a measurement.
{"formula": "SrMgAg4Zn2", "space_group": "R-3m", "property": "optical response and colour of a metal", "method": {"name": "r²SCAN", "program": "dft", "known_error": "In our tests on 21 metals, its reflectance near 633 nm missed the measured one by 4 percentage points in the median, but by 19 to 28 in copper, TiN and AuAl₂, and in an earlier test by 38 in VN."}, "notes": ["The spectrum is that of independent particles, without local fields or spin–orbit coupling. The free electrons' damping isn't calculated, but taken as 0.1 eV. The transitions between bands are smeared by 0.1 eV, and their lifetimes, which would smooth peaks and dips, are left out.", "A reflectance is a flat surface's at normal incidence, and the colour is that of its mirror reflection in daylight. They and ε are means over polarisations. The film is free-standing and has that mean ε, and the sunlight is AM1.5G. The sphere is far smaller than the wavelength, and a value for a range is a mean over photon energy. The dip is the lowest clear local minimum from 390 to 750 nm, and its place is only rough.", "r²SCAN puts the filled d bands of Ag too high, so any transitions from them begin too low, in a true metal by some tenths of an eV.", "The lowest plasmon is taken as the first energy at which ε₁ rises through zero with an ε₂ under 2, or under 5 if that zero is sharp. The strongest peak of energy loss can lie far higher. Over 8 eV ε₁ often grazes zero, so the plasmon can be many eV wide, and another zero could have counted. Its energy hasn't been tested against measurement."], "values": {"unscreened_plasma_energy_of_free_electrons_eV": 6.61, "least_unscreened_plasma_energy_over_polarisations_eV": 4.88, "polarisation_of_plasmon_and_onset": "across c", "lowest_plasmon_eV": 8.12, "interband_onset_eV": null, "reflectance_percent": {"450 nm": 45, "550 nm": 83, "633 nm": 84, "650 nm": 84}, "permittivity_at_633_nm": {"ε1": -15, "ε2": 8.1}, "dip_in_reflectance": {"wavelength_nm": 460, "reflectance_percent": 45}, "interband_ε2": {"0.5 eV": 60, "0.75 eV": 31, "1 eV": 19, "1.25 eV": 19, "1.5 eV": 12, "2 eV": 7.3, "3 eV": 9.3, "5 eV": 3.0}, "plasmonic_quality_−ε1/ε2_at_633_nm": 1.8, "colour_CIELAB": {"L*": 92, "a*": -8, "b*": 24, "C*": 26}, "sunlight_absorbed_by_an_opaque_piece_percent": 19, "daylight_through_a_10_nm_film_percent": 43, "width_of_hyperbolic_range_eV": 0.0, "absorption_of_a_small_sphere_in_water_um2_per_um3": {"400 to 700 nm": 27, "700 to 1350 nm": 2.0}, "mean_interband_ε2_from_800_to_2500_nm": 25}, "structure": {"cell": {"a": 4.528, "c": 27.503}, "sites": [["Sr", "3a", 0, 0, 0], ["Mg", "3b", 0, 0, 0.5], ["Ag", "6c", 0, 0, 0.1272], ["Ag", "6c", 0, 0, 0.405], ["Zn", "6c", 0, 0, 0.2365]], "relaxed_in": "r²SCAN", "starting_structure": "a calculated one from the Alexandria database"}, "ground_state": {"method": "r²SCAN", "program": "dft", "energy_above_hull_meV_per_atom": 97, "magnetic_order": "none"}, "notes_on_the_results": {"notes": ["The free electrons' plasma energy is 6.61 eV (7.3 across c and 4.9 along c). The plasmon is given for light polarised across c, where the crystal conducts best. With the transitions between bands, the lowest plasmon lies at 8.12 eV, where that polarisation's ε₁ rises through zero and ε₂, with the free electrons' part, is 1.2. By axis, the lowest plasmons are: none under 8 eV across c and 7.66 eV along c.", "Up to 8 eV, the mean ε₂ of the transitions between bands has local peaks of 9.3 at 3.0 eV and 3.4 at 5.7 eV. For light polarised across c, the ε₂ of the transitions between bands is already over 1 at 0.3 eV, the lowest energy that is looked at, so no onset is given. A clear window, in which it stays under 1 just above the plasmon, is looked for only where the plasmon lies under 5 eV.", "At 633 nm, by axis, ε is −15 + 3.0i across c and −14 + 18i along c. Depending on the polarisation, it reflects 91% across c and 70% along c, a contrast of 22 points by the unrounded values.", "Between 0.5 and 5 eV, a small sphere of it in water absorbs with its most prominent peak at 3.95 eV, where its cross-section for each volume is 156 μm² per μm³ and ε is −3.4 + 2.3i for the polarisation that absorbs most. The sphere's plasmon needs ε₁ near −3.5 and a small ε₂.", "From 7.66 eV to 8 eV, the highest that is looked at, ε₁ is negative for one polarisation and positive for another. But to count as hyperbolic it has to be larger in size than ε₂ in both, and no such range is 0.05 eV wide. Within that stretch it comes nearest at 7.91 eV, where ε is −0.21 + 1.3i across c and 0.24 + 1.5i along c."]}, "run_times": {"this_property": ["r²SCAN single point with independent-particle optics (8 atoms, 400 k-points, 114 bands, k·p interpolation between the k-points): 97 s on 4 vCPUs (Intel Xeon)."]}}